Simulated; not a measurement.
{"formula": "ZnMnCr4Se8", "space_group": "F-43m", "property": "electric field gradients and quadrupole couplings", "method": {"name": "r²SCAN", "program": "dft", "known_error": "In our tests on 74 crystals, none a known magnet or with a U, 83 quadrupole couplings lay typically 10% from the measured ones, but small ones can be far off, and in four salts with nearly degenerate d orbitals Fe's Mössbauer splittings were mostly 1.6 to 3 times too large."}, "notes": ["The gradients are for atoms at rest. Vzz is the tensor's principal value of largest size. A coupling is the size of eQVzz/h, for the isotope's tabulated quadrupole moment Q (Stone, IAEA, INDC(NDS)-0833, 2021). A site's number counts its element's sites in the structure's order.", "The gradients are those of the magnetic state, whose order, uneven filling of the orbitals or slight distortion can give a site a gradient or an asymmetry that the structure's symmetry forbids. Where it makes a site's atoms differ, the largest is given. An NQR line leaves out the hyperfine field of that order, which would split it.", "The remaining notes are on the crystal's structure and ground state.", "r²SCAN can choose the wrong magnetic order, or give one to a crystal that really has none."], "caution": "The crystal's structure or ground state is in some doubt; see the notes after the results.", "structure": {"cell": {"a": 10.598}, "sites": [["Zn", "4a", 0, 0, 0], ["Mn", "4c", 0.25, 0.25, 0.25], ["Cr", "16e", 0.6251, 0.6251, 0.6251], ["Se", "16e", 0.3857, 0.3857, 0.3857], ["Se", "16e", 0.8656, 0.8656, 0.8656]], "relaxed_in": "r²SCAN", "starting_structure": "a guess, made by putting other elements into another crystal's structure, and relaxing or resizing it with learned potentials"}, "values": {"sites": {"Zn": {"Vzz_1e21_V_per_m2": 0.0}, "Mn": {"Vzz_1e21_V_per_m2": 0.0}, "Cr": {"Vzz_1e21_V_per_m2": -0.91, "asymmetry": 0.0, "Vzz_axis": "along ⟨111⟩", "isotope": "53Cr", "quadrupole_coupling_size_MHz": 3.28, "highest_NQR_line_MHz": 1.64}, "Se1": {"Vzz_1e21_V_per_m2": 1.6, "asymmetry": 0.0}, "Se2": {"Vzz_1e21_V_per_m2": 7.41, "asymmetry": 0.0}}}, "ground_state": {"method": "r²SCAN", "program": "dft", "energy_above_hull_meV_per_atom": 0, "magnetic_order": "ferromagnetic"}, "notes_on_the_results": {"notes": ["Among the atoms of Cr, Vzz lies along 4 different directions.", "By Löwdin's projections, Cr's d orbitals hold 4.69 electrons, and dxy + dx²−y² − (dxz + dyz)/2 − dz² is −0.02, with z along the axis of Vzz. These counts move charge from anions to cations, so they compare only between sites with like neighbours, and to about 0.03 electron. A positive imbalance makes Vzz more positive, but uneven p orbitals, which aren't counted, often outweigh it.", "The remaining notes are on the crystal's structure and ground state.", "The gap depends on the magnetic order: on the k-points of the final runs in r²SCAN, an order with opposed spins at +9.5 meV per Mn or Cr atom has a gap about 0.4 eV wider than the given order's.", "Without a U, the gap in r²SCAN of a compound with moments on an open d shell can be several times too narrow."]}, "run_times": {"this_property": ["r²SCAN single point with electric field gradients (14 atoms, 128 k-points, spin-polarised): 48 s on 4 vCPUs (AMD EPYC).", "r²SCAN single point (14 atoms, 128 k-points, spin-polarised): 62 s on 4 vCPUs (AMD EPYC).", "Together these used 7.3 vCPU-minutes."]}}